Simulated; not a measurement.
{"formula": "BaRh3Ge2", "space_group": "Imma", "property": "electric field gradients and quadrupole couplings", "method": {"name": "r²SCAN", "program": "dft", "known_error": "In our tests on 74 crystals, 83 quadrupole couplings of various elements lay typically 10% from the measured ones, and within 25% four times in five, though small ones can be far off."}, "notes": ["The gradients are for atoms at rest. Vzz is the tensor's principal value of largest size. A coupling is the size of eQVzz/h, for the isotope's tabulated quadrupole moment Q (Stone, IAEA, INDC(NDS)-0833, 2021). A site's number counts its element's sites in the structure's order."], "caution": "Some of these results are doubtful; see the notes after them.", "values": {"sites": {"Ba": {"Vzz_1e21_V_per_m2": 17.6, "asymmetry": 0.05, "Vzz_axis": "along a (towards a neighbouring Ba)", "isotope": "137Ba", "quadrupole_coupling_size_MHz": 100, "highest_NQR_line_MHz": 50.1}, "Rh1": {"Vzz_1e21_V_per_m2": 2.69, "asymmetry": 0.44}, "Rh2": {"Vzz_1e21_V_per_m2": 0.43, "asymmetry": 0.31}, "Ge": {"Vzz_1e21_V_per_m2": -7.83, "asymmetry": 0.65, "isotope": "73Ge", "quadrupole_coupling_size_MHz": 37.1, "highest_NQR_line_MHz": 5.97}}}, "structure": {"cell": {"a": 7.313, "b": 10.18, "c": 5.864}, "sites": [["Ba", "4e", 0, 0.25, 0.728], ["Rh", "4c", 0.25, 0.25, 0.25], ["Rh", "8f", 0.2736, 0, 0], ["Ge", "8h", 0, 0.0809, 0.2176]], "relaxed_in": "r²SCAN", "starting_structure": "a calculated one, made by putting other elements into a structure from the Materials Project or the Crystallography Open Database and relaxing it with the learned potential PET-OMat"}, "ground_state": {"method": "r²SCAN", "program": "dft", "energy_above_hull_meV_per_atom": 0, "magnetic_order": "none"}, "notes_on_the_results": {"notes": ["At Rh1, Rh2 and Ge, a coarser mesh of k-points may change the gradient by up to a quarter, or by 0.04 × 10²¹ V/m² where it is small."]}, "run_times": {"this_property": ["r²SCAN single point with electric field gradients, 2 runs (12 atoms): 17 s (576 k-points) and 25 s (1,008 k-points) on 16 vCPUs (Intel Xeon)."]}}